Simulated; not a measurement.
{"formula": "Sc3CuZn3Si2", "space_group": "P-62m", "property": "relaxed structure and formation energy", "method": {"name": "r²SCAN", "program": "dft", "known_error": "On alloys and other crystals with few anions or none in our tests, it missed measured formation enthalpies by 0.05 eV per atom and volumes by 1.5% on average. Its competing phases and elements may have used any of our builds. Put on one zero, their energies agreed within 0.13 meV per atom in nine of ten, but about one magnetic run in fifty ended in another state."}, "notes": ["A learned potential took the relaxation's first steps, and DFT finished it. No distortion of lower symmetry was looked for, except any that an order of spins or orbitals brings, so the crystal may be unstable against one.", "The hull is built from a list of measured and predicted phases of these elements, in the same method. Most of those were relaxed by a learned potential and then loosely by DFT, which in a few left the potential's cell as it was.", "In our tests the cohesive energies of 22 transition metals missed by 0.4 eV per atom on average, and a compound carries its elements' errors in proportion.", "The states at the Fermi level are averaged over about 0.1 eV.", "The formation energy is relative to hcp Sc (ferromagnetic in r²SCAN, unlike the real metal; the moments lower that metal by about 40 meV per Sc atom), fcc Cu, hcp Zn and diamond Si.", "Our list of phases has no other structure of this formula, so none was compared."], "values": {"formation_energy_eV_per_atom": -0.624, "energy_above_hull_meV_per_atom": 0, "cohesive_energy_eV_per_atom": 3.93, "band_gap_eV": 0.0, "states_at_fermi_level_per_eV_per_atom": 0.23, "unenhanced_sommerfeld_coefficient_mJ_per_K2_per_mol_of_atoms": 0.55, "density_g_per_cm3": 5.15, "volume_Å3_per_atom": 16.15, "magnetic_order": "none", "dimensions_of_bonding": 3, "is_polar": false, "nearest_neighbours_Å": {"Zn–Si": 2.5, "Cu–Zn": 2.54, "Sc–Cu": 2.72}, "neighbours": {"Sc": "1 Cu at 2.72 Å, 4 Si at 2.79 Å, 6 Zn (2 at 2.98 and 4 at 3.11 Å) and 4 Sc at 3.33 Å", "Cu": "6 Zn at 2.54 Å and 3 Sc at 2.72 Å", "Zn": "2 Si at 2.50 Å, 2 Cu at 2.54 Å, 2 Zn at 2.67 Å and 6 Sc (2 at 2.98 and 4 at 3.11 Å)", "Si": "3 Zn at 2.50 Å and 6 Sc at 2.79 Å"}, "shortest_distances_of_other_pairs_Å": {"Si–Si": 3.72}, "lowest_mixture_of_other_formulas": [{"formula": "Sc3Zn4Si2", "space_group": "P-62m", "share_of_atoms": 0.5, "formation_energy_eV_per_atom": -0.606, "structure_is_by_analogy": true}, {"formula": "ScCuSi", "space_group": "P-62m", "share_of_atoms": 0.333, "formation_energy_eV_per_atom": -0.696, "structure_is_from": "the Materials Project"}, {"formula": "ScZn2", "space_group": "P6/mmm", "share_of_atoms": 0.167, "formation_energy_eV_per_atom": -0.407, "structure_is_by_analogy": true}], "energy_above_that_mixture_meV_per_atom": -21}, "structure": {"cell": {"a": 6.437, "c": 4.051}, "sites": [["Sc", "3f", 0.4222, 0, 0], ["Cu", "1a", 0, 0, 0], ["Zn", "3g", 0.7609, 0, 0.5], ["Si", "2d", "1/3", "2/3", 0.5]], "relaxed_in": "r²SCAN", "before_relaxation": {"source": "a guess, made by putting other elements into another crystal's structure, and relaxing or resizing it with learned potentials", "space_group": "P-62m", "cell": {"a": 6.463, "c": 4.026}, "sites": [["Sc", "3f", 0.418, 0, 0], ["Cu", "1a", 0, 0, 0], ["Zn", "3g", 0.762, 0, 0.5], ["Si", "2d", "1/3", "2/3", 0.5]]}}, "notes_on_the_results": {"notes": ["The relaxed crystal is itself among the listed phases, one built by analogy with a form of Sc₃CuAl₃Si₂.", "No lower state came from starting with parallel spins.", "Its electrons could fill whole bands, but these overlap the next by at least 0.95 eV."]}, "run_times": {"relaxation_and_ground_state": ["The learned potential PET-MAD, first guess at the structure, which DFT may not use (9 atoms): 11 s on 4 vCPUs (AMD EPYC).", "r²SCAN single point, 5 runs (9 atoms): from 11 s (324 k-points, light settings) to 20 s (768 k-points) on 4 vCPUs (AMD EPYC), summing to 80 s.", "r²SCAN relaxation (9 atoms, 324 k-points, 5 steps): 22 s on 4 vCPUs (AMD EPYC).", "r²SCAN single point with band energies (9 atoms, 360 k-points, bands at 134 k-points): 19 s on 4 vCPUs (AMD EPYC).", "Together these used 8.8 vCPU-minutes."]}}